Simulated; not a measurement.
{"formula": "C13H9IN2O2", "space_group": "P-1", "property": "refractive index and optical absorption", "method": {"name": "r²SCAN+rVV10 by independent particles, moved to HSE06's gap, without excitons, local fields, phonons or spin–orbit coupling", "program": "dft", "known_error": "In our tests on three crystals of molecules or rare-gas atoms the refractive index was 6 to 9% too high, partly because their relaxed cells are denser than the measured ones."}, "notes": ["Local fields, which are strong in a molecule or a molecular ion, would lower the index most along its bonds, and can halve the birefringence, though they hardly changed a carbonate's. If p, d or f levels of I form a band edge, spin–orbit coupling mixes them, which can brighten a weak or forbidden transition, though not one that parity forbids, and can shrink the spread between polarisations.", "The onsets rest on HSE06's gap, which is too narrow in such crystals, and leave out excitons, which lower a real edge and so take back much of that error, or reverse it. In our two tests, that gap lay 0.3 and 0.4 eV above the measured edge of absorption.", "Coordinates of k are in the reciprocal axes of the conventional cell.", "The remaining notes are on the crystal's structure and ground state.", "In a crystal of molecules, the gap in r²SCAN+rVV10 was typically 35 to 45% narrower than by G₀W₀ in our tests."], "caution": "Some of these results are doubtful; see the notes after them.", "values": {"refractive_index_at_long_wavelengths": 1.93, "electronic_permittivity": 3.71, "refractive_index_at_589_nm": 2.03, "refractive_index_at_589_nm_by_polarisation": {"at 63° from b": 1.74, "at 31° from b": 2.03, "at 22° from c": 2.29}, "birefringence_at_long_wavelengths": 0.457, "birefringence_at_589_nm": 0.553, "abbe_number": 9.7, "onset_of_direct_absorption_at_1_per_μm_eV": 2.82, "onset_above_band_gap_eV": 0.06, "onset_of_direct_absorption_at_10_per_μm_eV": 3.57, "direct_absorption_at_589_nm_per_μm": 0, "efficiency_of_an_ideal_solar_cell_0.5_μm_thick_by_direct_absorption_percent": 6.5}, "structure": {"cell": {"a": 7.683, "b": 8.323, "c": 11.224, "alpha": 82.14, "beta": 70.78, "gamma": 61.46}, "sites": [["C", "2i", 0.0533, 0.3838, 0.2872], ["C", "2i", 0.0806, 0.2396, 0.5249], ["C", "2i", 0.0901, 0.7241, 0.5143], ["C", "2i", 0.1004, 0.1612, 0.6464], ["C", "2i", 0.1037, 0.653, 0.632], ["C", "2i", 0.2235, 0.3502, 0.3242], ["C", "2i", 0.2367, 0.2785, 0.4414], ["C", "2i", 0.241, 0.0728, 0.81], ["C", "2i", 0.2491, 0.9005, 0.83], ["C", "2i", 0.2513, 0.1572, 0.9057], ["C", "2i", 0.2642, 0.0724, 0.0201], ["C", "2i", 0.2654, 0.8184, 0.9447], ["C", "2i", 0.2734, 0.9005, 0.0409], ["H", "2i", -0.0037, 0.1018, 0.6958], ["H", "2i", 0.0404, 0.442, 0.1963], ["H", "2i", 0.2387, 0.6206, 0.6599], ["H", "2i", 0.2459, 0.8305, 0.7569], ["H", "2i", 0.2482, 0.2899, 0.8894], ["H", "2i", 0.2718, 0.139, 0.0934], ["H", "2i", 0.2914, 0.8292, 0.1276], ["H", "2i", 0.3434, 0.3827, 0.2621], ["H", "2i", 0.3683, 0.2504, 0.4719], ["O", "2i", 0.2711, 0.5723, 0.0696], ["O", "2i", 0.2806, 0.5617, 0.8758], ["N", "2i", 0.2283, 0.1618, 0.6961], ["N", "2i", 0.2735, 0.6383, 0.9647], ["I", "2i", 0.3465, 0.761, 0.3976]], "relaxed_in": "r²SCAN+rVV10", "starting_structure": "a measured one from the Crystallography Open Database"}, "ground_state": {"method": "r²SCAN+rVV10", "program": "dft", "energy_above_hull_meV_per_atom": 405, "magnetic_order": "none"}, "notes_on_the_results": {"notes": ["Every transition is moved up by 0.75 eV, which makes the least direct gap 2.78 eV, as in HSE06. The band gap in HSE06 is 2.76 eV, and without phonons nothing is absorbed between the two.", "The transition across r²SCAN+rVV10's least direct gap, at the zone-boundary point k = (0.5, 0, 0), is forbidden or nearly so: its Kane energy 2|p|²/m is under 0.01 eV. The first transition at that point whose mean Kane energy is 1 eV or more lies 1.41 eV higher.", "Some polarisation reaches 1 per μm at 2.78 eV, and at 3.00 eV all of them do, a spread of 0.22 eV. The first polarisation lies at 41° from b and the last at 30° from a, 76° apart.", "Up to 10 eV, the mean ε₂, smoothed by 0.1 eV, has 5 peaks, of which the lowest in energy and the most prominent are 3.7 at 4.4 eV, 5.3 at 5.4 eV, 2.7 at 6.8 eV and 2.3 at 7.9 eV.", "Sunlight (AM1.5G) offers 3.4 mA/cm² above the band gap of 2.76 eV, of which a film 500 nm thick on a mirror, with no reflection at its front, absorbs 2.9. With only the radiative loss of a perfect absorber with that gap, a film's efficiency would be 6.5%.", "Spin–orbit coupling, which is left out, narrows the least direct gap by 0.06 eV, and may move the onsets by as much. The Abbe number would be lower, with the edge so near to blue light."]}, "run_times": {"this_property": ["HSE06 single point with band energies (54 atoms, 18 k-points, bands at 8 k-points): 37 s on 32 vCPUs (Intel Xeon).", "r²SCAN+rVV10 single point with independent-particle optics (54 atoms, 32 k-points, 16-point k-mesh for the optics, 239 bands, k·p interpolation between the k-points): 62 s on 16 vCPUs (Intel Xeon).", "r²SCAN+rVV10 single point with independent-particle optics (54 atoms, 32 k-points, 1 k-point for the optics, 72 empty bands): 33 s on 16 vCPUs (AMD EPYC).", "Together these used 45 vCPU-minutes."]}}